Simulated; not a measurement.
{"formula": "Ca8Al2Si", "space_group": "Immm", "property": "electric field gradients and quadrupole couplings", "method": {"name": "r²SCAN", "program": "dft", "known_error": "These runs use the DFT code's usual PAW data, as the ground state did."}, "notes": ["The gradients are for atoms at rest. Vzz is the tensor's principal value of largest size. A coupling is the size of eQVzz/h, for the isotope's tabulated quadrupole moment Q (Stone, IAEA, INDC(NDS)-0833, 2021). A site's number counts its element's sites in the structure's order.", "The gradients are those of the magnetic state, whose order, uneven filling of the orbitals or slight distortion can give a site a gradient or an asymmetry that the structure's symmetry forbids. Where it makes a site's atoms differ, the largest is given. An NQR line leaves out the hyperfine field of that order, which would split it."], "caution": "Some of these results are doubtful; see the notes after them.", "structure": {"cell": {"a": 5.418, "b": 7.36, "c": 16.936}, "sites": [["Ca", "4g", 0, 0.2518, 0], ["Ca", "4i", 0, 0, 0.1972], ["Ca", "8l", 0, 0.2367, 0.3657], ["Al", "4j", 0.5, 0, 0.3187], ["Si", "2b", 0, 0.5, 0.5]], "relaxed_in": "r²SCAN", "starting_structure": "a calculated one from the Alexandria database"}, "values": {"sites": {"Ca1": {"Vzz_1e21_V_per_m2": -1.06, "asymmetry": 0.0, "isotope": "43Ca", "quadrupole_coupling_size_MHz": 1.05, "highest_NQR_line_MHz": 0.224}, "Ca2": {"Vzz_1e21_V_per_m2": -0.22, "asymmetry": 0.91, "isotope": "43Ca", "quadrupole_coupling_size_MHz": 0.22, "highest_NQR_line_MHz": 0.043}, "Ca3": {"Vzz_1e21_V_per_m2": 1.91, "asymmetry": 0.93, "isotope": "43Ca", "quadrupole_coupling_size_MHz": 1.88, "highest_NQR_line_MHz": 0.366}, "Al": {"Vzz_1e21_V_per_m2": -1.67, "asymmetry": 0.11, "Vzz_axis": "along a", "isotope": "27Al", "quadrupole_coupling_size_MHz": 5.91, "highest_NQR_line_MHz": 1.77}, "Si": {"Vzz_1e21_V_per_m2": -3.1, "asymmetry": 0.75}}}, "ground_state": {"method": "r²SCAN", "program": "dft", "energy_above_hull_meV_per_atom": 82, "magnetic_order": "ferromagnetic", "kind_of_order_is_decided_in_this_method": false}, "notes_on_the_results": {"notes": ["By Löwdin's projections in the DFT code, Al's p orbital along the axis of Vzz holds 1.08 electrons, and the two across it 1.00 each on average. These counts move charge from anions to cations, so they compare only between sites with like neighbours, and to about 0.03 electron. In our tests an imbalance of under 0.2 electron followed the gradient poorly.", "At Ca1, Ca2, Ca3 and Si, a coarser mesh of k-points may change the gradient by up to a quarter, or by 0.04 × 10²¹ V/m² where it is small.", "Where the asymmetry is near 1, Vzz's sign and axis say little.", "The remaining notes are on the crystal's structure and ground state.", "The magnetic order is undecided, since a rougher run with opposed spins, which are slight within the atomic spheres, ended near or below parallel spins and wasn't followed up. DFT often gives a metal weak moments that the real one lacks, so this one's may not be real."]}, "run_times": {"this_property": ["r²SCAN single point with electric field gradients (11 atoms, 576 k-points, spin-polarised): 6.4 min on 4 vCPUs (Intel Xeon).", "r²SCAN single point with electric field gradients on a coarser k-mesh as a check (11 atoms, 243 k-points, spin-polarised): 1.9 min on 4 vCPUs (Intel Xeon).", "r²SCAN single point (11 atoms, 243 k-points, spin-polarised): 23 s on 16 vCPUs (AMD EPYC).", "Together these used 39 vCPU-minutes."]}}